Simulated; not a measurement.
{"formula": "CaCoF4", "space_group": "I4_1/a", "property": "electronic permittivity and Born charges", "method": {"name": "HSE06 perturbation theory, with the ions held, on the structure from r²SCAN+U (U = 2.3 eV on Co), in its magnetic order", "program": "dft", "known_error": "In our tests of HSE06 on 15 magnetic insulators, beside four in which it gave no value or didn't finish, the electronic permittivity was typically 6% from the measured one, and no crystal's mean error was much over 10%, except in two compounds of Eu, whose values were 20 and 51% too high."}, "notes": ["The indices and the reflectance, at normal incidence, hold well below the gap and above the vibrations, and the polarisability is by Clausius and Mossotti's relation. A single permittivity is a mean over directions, and the single index and the reflectance follow from the mean electronic permittivity. The principal indices are listed lowest first, and the birefringence is their spread.", "Tensors have x along a and y in the plane of a and b, and a Born tensor is that of the atom at its site's listed position, with a row for each direction of the field.", "The structure's stability wasn't tested in HSE06.", "The remaining notes are on the crystal's structure and ground state.", "In our tests on five chlorides and bromides, the gap in r²SCAN with a U was up to 1.5 eV too narrow. We have tested no fluoride, whose gap may be several eV too narrow.", "r²SCAN+U can choose the wrong magnetic order, or give one to a crystal that really has none."], "values": {"electronic_permittivity": 2.26, "refractive_index": 1.5, "principal_refractive_indices": [1.503, 1.504, 1.504], "birefringence": 0.002, "reflectance_below_the_gap": 0.04, "electronic_polarisability_Å3_per_formula_unit": 5.31, "electronic_permittivity_tensor": [[2.26, 0, 0], [0, 2.26, 0], [0, 0, 2.26]], "born_charges_e": [{"site": "Ca", "mean": 2.4, "tensor": [[2.4, 0.04, 0], [-0.04, 2.4, 0], [0, 0, 2.39]]}, {"site": "Co", "mean": 2.2, "tensor": [[2.21, -0.03, 0], [0.03, 2.21, 0], [0, 0, 2.17]]}, {"site": "F", "mean": -1.15, "tensor": [[-1.12, -0.19, 0.05], [-0.19, -1.19, 0.16], [0.05, 0.18, -1.14]]}]}, "structure": {"origin_choice": 2, "cell": {"a": 5.26, "c": 10.854}, "sites": [["Ca", "4a", 0, 0.25, 0.125], ["Co", "4b", 0, 0.25, 0.625], ["F", "16f", 0.1942, 0.001, 0.2787]], "relaxed_in": "r²SCAN+U (U = 2.3 eV on Co)", "starting_structure": "a calculated one from the Alexandria database"}, "ground_state": {"method": "r²SCAN+U", "program": "dft", "energy_above_hull_meV_per_atom": 25, "magnetic_order": "antiferromagnetic"}, "run_times": {"this_property": ["HSE06 single point (12 atoms, 16 k-points, spin-polarised): 39 s on 16 vCPUs (Intel Xeon).", "HSE06 DFPT permittivity and Born charges with their ground state (12 atoms, 16 k-points, further k-points of its own for the field's response, spin-polarised): 3.2 min on 16 vCPUs (Intel Xeon).", "Together these used 62 vCPU-minutes."]}}